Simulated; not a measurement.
{"material": "amorphous SiO₂/largely crystalline HfO₂ with an oxide layer of 75% Gd and 25% Ca", "family": "dipole layers between amorphous silica and largely crystalline hafnia", "design": {"dopant": "Gd", "codopant": "Ca", "share": 25}, "added_cations_1e14_per_cm2": {"Ca": 1.81, "Gd": 5.44}, "method": "Learned potentials made this structure. NEP89 quenched the two films, and PET-MAD relaxed them, and then, with every mass set to 25 u, melted the middle of the stack at 5000 K, held it at 3200 K for 4.5 ps, cooled it to 1400 K in 9 ps and then to 100 K, and relaxed it. r²SCAN in VASP at 420 eV (PAW, Γ point, dipole correction) then relaxed it for up to 12 steps, towards 0.12 eV/Å. Atoms tagged 0 stayed where the potentials put them, and those tagged 2 moved as one body. A threshold shift is the vacuum step of a blank, which is the same stack with a layer of HfO₂, less this stack's. The learned potential is poor for open 4f shells, so it melted Y in place of Gd, and only the DFT relaxation tells the two apart. There Gd is trivalent, with its 4f electrons held in the core, so their levels are left out of the gap. Our DFT code has no PAW file of Eu, Gd or Yb with 4f in the core, so VASP calculated these cells. The undoped ones are our DFT code's.", "check_against_measurements": "This method missed its check: for six elements, differences between mean shifts were 0.32 V off, where 0.25 was allowed and predicting no change gives 0.44. That supports a large change's direction, and not its size. The other quantities are unchecked. No measured shift was compared for Ca. Measured with Gd alone, in other stacks: about −0.35 V from a cap of unknown dose, though +0.11 V without the gate's silicon overlayer (Caraveo-Frescas et al., Applied Physics Letters, 2012).", "limits": "There is no silicon channel, gate metal or fixed charge, and the layer was put at the interface by hand. The potentials have no explicit long-range electrostatics. PET-MAD's energies favour large dipoles more than r²SCAN's do, so it probably exaggerates differences between layers. The slab's free faces can set its gap. The melt's height is fixed by an assumed volume for each oxide, which the added thickness mostly repeats.", "note": "This is one small glass. Its step scatters from glass to glass by 0.6 to 1.2 V, depending on the layer, so only the mean of many is a prediction. A state's shares are of its weight inside VASP's PAW spheres, and another division would give other shares.", "zero_of_the_shifts": "The blank only adds HfO₂ to HfO₂, which should shift nothing, yet its vacuum step lies 0.26 ± 0.05 V from that of the stack with no layer, for an unknown cause. So the zero of these shifts is unsure by about that much, and those from the blank were mostly more negative than the measured ones.", "threshold_shift_of_all_cells_V": {"mean": -0.67, "standard_error": 0.079, "cells": 127, "mean_from_the_stack_with_no_layer": -0.409}, "r2SCAN": {"vacuum_step_hafnia_less_silica_eV": -1.489, "slab_gap_eV": 4.05, "highest_filled_state_shares": {"O": 0.97, "Si": 0.01, "Hf": 0.0, "Gd": 0.02, "Ca": 0.0}, "lowest_empty_state_shares": {"O": 0.13, "Si": 0.0, "Hf": 0.86, "Gd": 0.0, "Ca": 0.0}, "threshold_shift_V": -0.134, "largest_force_left_eV_per_angstrom": 0.359, "dopants": {"Ca": {"effective_coordination_number": 4.49, "oxygen_bond_angstrom": 2.409, "share_of_its_oxygens_on_Si": 0.64, "share_of_its_oxygens_on_Hf": 0.73}, "Gd": {"effective_coordination_number": 4.87, "oxygen_bond_angstrom": 2.258, "share_of_its_oxygens_on_Si": 0.65, "share_of_its_oxygens_on_Hf": 0.52}}, "Si_O_Si_bridges": 36, "oxygens_on_one_Si": 24, "O_O_bonds": 0}, "structure_from_the_learned_potentials": {"cell_angstrom": [10.5, 10.5, 29.0], "elements": "O Si O Si O O O Si Si Si Si O O O O O O O Si O O O O O O O O Si Si O O O Si Si Si Si O O O O O Si O Si Si O O Si O O O Si Si Si O O Si O O O O O O O O O O Si Si O O Si O O O O Hf O Hf O Hf O O O O O O O Hf O O O O Hf O Hf Hf Hf Hf Hf O O O O O O O O Hf Hf O O O O O O O O Hf Hf O O Hf O Hf O O Hf O Hf O Hf O O Hf O Hf O Hf Hf O Hf O O Gd O O O O Gd Ca O Ca O Gd O O O O O Gd Gd Gd", "tags": "1110001101110111100011001101110100101100111100011110000000010000010000011221121111111212211212212211222212111121112221121222222221121121221211221111111111111111111", "positions_angstrom": [[8.422, 3.784, 11.454], [1.012, 0.966, 13.476], [8.366, 1.056, 10.249], [8.991, 2.382, 6.358], [5.299, 9.043, 7.257], [9.316, 6.219, 5.272], [2.735, 1.906, 10.632], [9.392, 6.45, 13.201], [4.609, 7.704, 7.84], [2.033, 3.324, 11.018], [8.157, 9.494, 15.016], [7.937, 6.611, 12.456], [9.418, 9.768, 7.62], [2.975, 2.658, 19.48], [7.085, 5.492, 9.87], [2.544, 7.038, 10.975], [4.173, 5.326, 9.603], [3.86, 3.095, 8.145], [1.38, 1.75, 6.717], [6.755, 5.609, 5.265], [2.76, 4.264, 12.07], [4.755, 7.778, 9.471], [10.026, 8.776, 5.271], [5.055, 3.831, 6.006], [6.024, 4.199, 12.017], [7.215, 10.163, 16.197], [8.08, 2.36, 7.712], [4.013, 6.685, 10.515], [9.893, 4.492, 11.08], [8.929, 5.405, 14.396], [10.437, 7.407, 7.47], [2.465, 7.669, 13.824], [5.292, 5.45, 5.938], [2.692, 6.386, 6.289], [2.558, 0.766, 9.445], [8.342, 5.941, 8.898], [6.575, 2.837, 9.708], [9.631, 5.304, 9.688], [0.071, 2.704, 6.63], [8.96, 0.892, 5.654], [1.883, 4.129, 9.603], [0.827, 6.067, 17.522], [0.364, 3.201, 11.285], [2.947, 2.474, 14.84], [9.948, 10.167, 6.121], [8.339, 5.241, 7.457], [8.464, 3.611, 5.439], [7.478, 1.596, 9.038], [10.343, 5.595, 12.174], [4.396, 1.806, 15.183], [9.72, 9.545, 15.611], [4.161, 2.634, 6.623], [5.199, 0.071, 7.772], [8.218, 5.172, 5.838], [0.951, 0.298, 6.119], [2.693, 2.35, 5.952], [10.4, 7.28, 5.839], [2.547, 5.174, 7.382], [3.906, 0.121, 8.75], [10.086, 8.497, 9.974], [8.208, 7.57, 8.739], [5.4, 6.366, 7.305], [3.919, 6.022, 5.255], [6.625, 0.3, 8.48], [1.715, 1.569, 8.28], [1.934, 9.972, 10.086], [4.995, 1.237, 6.646], [9.597, 8.398, 8.469], [3.162, 4.442, 8.71], [3.12, 7.67, 7.183], [1.366, 6.71, 5.437], [6.917, 4.048, 10.699], [7.797, 8.146, 18.282], [1.808, 9.749, 23.741], [1.81, 6.251, 23.745], [2.01, 1.876, 16.05], [4.329, 1.224, 19.615], [1.807, 2.748, 23.741], [9.547, 1.46, 19.073], [0.122, 6.273, 20.187], [6.732, 9.99, 18.118], [3.22, 10.14, 19.012], [5.596, 2.92, 20.107], [5.219, 8.43, 17.637], [4.992, 6.712, 11.818], [4.214, 4.501, 21.732], [10.047, 5.018, 17.596], [9.463, 4.507, 21.73], [2.959, 8.0, 23.317], [0.183, 7.524, 18.073], [0.052, 9.35, 20.054], [9.467, 7.999, 21.732], [1.939, 5.229, 18.384], [2.956, 0.999, 23.314], [6.734, 1.002, 21.928], [9.73, 4.555, 19.636], [0.373, 9.749, 22.212], [5.624, 6.251, 22.216], [3.424, 4.522, 19.506], [9.263, 7.738, 19.619], [9.46, 1.006, 21.729], [1.488, 4.501, 21.927], [9.5, 9.753, 23.68], [9.498, 2.753, 23.681], [5.275, 6.156, 19.966], [9.501, 6.251, 23.687], [10.228, 7.787, 13.478], [7.099, 4.868, 17.159], [1.512, 9.144, 18.668], [6.614, 4.508, 19.171], [6.738, 4.502, 21.926], [4.762, 4.407, 18.071], [0.183, 2.835, 20.086], [1.198, 6.44, 16.006], [4.21, 1.0, 21.731], [7.061, 6.25, 23.744], [4.251, 9.752, 23.689], [1.783, 9.34, 16.66], [1.066, 8.218, 15.021], [8.205, 1.001, 23.313], [2.695, 7.582, 19.219], [4.251, 6.248, 23.685], [8.21, 8.0, 23.316], [1.493, 8.0, 21.925], [2.956, 4.498, 23.315], [7.057, 2.753, 23.742], [6.741, 7.999, 21.927], [5.62, 2.752, 22.215], [7.059, 9.749, 23.742], [0.384, 0.67, 16.204], [1.487, 10.236, 14.41], [5.621, 9.75, 22.216], [0.6, 0.507, 18.216], [8.114, 0.197, 19.266], [0.371, 2.751, 22.212], [8.245, 3.236, 19.094], [8.208, 4.501, 23.315], [1.485, 1.0, 21.925], [6.93, 5.099, 13.563], [0.373, 6.252, 22.216], [5.565, 9.784, 20.06], [4.498, 8.071, 19.533], [4.216, 8.006, 21.734], [4.247, 2.75, 23.684], [3.439, 5.793, 13.362], [2.263, 2.001, 13.421], [7.686, 7.929, 15.007], [0.355, 0.354, 12.148], [7.13, 3.486, 14.732], [6.689, 7.065, 16.617], [3.816, 0.021, 16.471], [5.518, 5.735, 14.774], [6.805, 7.773, 10.921], [5.348, 1.017, 17.901], [8.85, 3.821, 16.09], [8.098, 5.854, 19.695], [3.285, 4.066, 14.924], [9.454, 1.936, 17.026], [10.266, 1.705, 14.296], [8.036, 10.241, 13.577], [5.266, 3.703, 15.994], [8.893, 1.261, 12.316], [1.123, 8.648, 11.419]]}, "structure_after_r2SCAN": {"cell_angstrom": [10.5, 10.5, 29.0], "elements": "O Si O Si O O O Si Si Si Si O O O O O O O Si O O O O O O O O Si Si O O O Si Si Si Si O O O O O Si O Si Si O O Si O O O Si Si Si O O Si O O O O O O O O O O Si Si O O Si O O O O Hf O Hf O Hf O O O O O O O Hf O O O O Hf O Hf Hf Hf Hf Hf O O O O O O O O Hf Hf O O O O O O O O Hf Hf O O Hf O Hf O O Hf O Hf O Hf O O Hf O Hf O Hf Hf O Hf O O Gd O O O O Gd Ca O Ca O Gd O O O O O Gd Gd Gd", "tags": "1110001101110111100011001101110100101100111100011110000000010000010000011221121111111212211212212211222212111121112221121222222221121121221211221111111111111111111", "positions_angstrom": [[8.385, 3.744, 11.312], [0.513, 1.156, 13.312], [8.402, 0.949, 10.132], [8.991, 2.382, 6.358], [5.299, 9.043, 7.257], [9.316, 6.219, 5.272], [2.767, 1.967, 10.632], [9.054, 6.541, 13.037], [4.609, 7.704, 7.84], [2.02, 3.368, 11.03], [7.525, 9.557, 14.734], [7.732, 6.724, 12.105], [9.418, 9.768, 7.62], [2.307, 2.955, 19.253], [7.035, 5.434, 9.732], [2.577, 7.057, 11.109], [4.153, 5.348, 9.617], [3.86, 3.095, 8.145], [1.38, 1.75, 6.717], [6.755, 5.609, 5.265], [2.766, 4.342, 12.038], [4.721, 7.783, 9.488], [10.026, 8.776, 5.271], [5.055, 3.831, 6.006], [5.978, 4.26, 11.906], [6.516, 10.163, 15.906], [8.08, 2.36, 7.712], [4.03, 6.674, 10.566], [9.839, 4.516, 11.082], [8.393, 5.634, 14.224], [10.437, 7.407, 7.47], [1.935, 8.065, 13.678], [5.292, 5.45, 5.938], [2.692, 6.386, 6.289], [2.578, 0.818, 9.46], [8.342, 5.941, 8.898], [6.547, 2.749, 9.735], [9.636, 5.387, 9.719], [0.071, 2.704, 6.63], [8.96, 0.892, 5.654], [1.879, 4.138, 9.587], [0.195, 6.421, 17.391], [0.36, 3.286, 11.253], [2.273, 2.787, 14.718], [9.948, 10.167, 6.121], [8.339, 5.241, 7.457], [8.464, 3.611, 5.439], [7.485, 1.583, 9.007], [10.172, 5.591, 12.27], [3.715, 2.114, 15.038], [9.084, 9.755, 15.333], [4.161, 2.634, 6.623], [5.199, 0.071, 7.772], [8.218, 5.172, 5.838], [0.951, 0.298, 6.119], [2.693, 2.35, 5.952], [10.4, 7.28, 5.839], [2.547, 5.174, 7.382], [3.906, 0.121, 8.75], [10.093, 8.507, 9.961], [8.208, 7.57, 8.739], [5.4, 6.366, 7.305], [3.919, 6.022, 5.255], [6.625, 0.3, 8.48], [1.715, 1.569, 8.28], [1.983, 10.054, 10.189], [4.995, 1.237, 6.646], [9.597, 8.398, 8.469], [3.162, 4.442, 8.71], [3.12, 7.67, 7.183], [1.366, 6.71, 5.437], [6.879, 4.061, 10.618], [7.051, 8.457, 18.102], [1.075, 10.097, 23.492], [1.076, 6.6, 23.496], [1.292, 2.179, 15.886], [3.666, 1.542, 19.37], [1.073, 3.097, 23.492], [8.835, 1.806, 18.824], [-0.603, 6.621, 19.956], [6.034, 10.28, 17.87], [2.52, 10.452, 18.888], [4.894, 3.261, 19.872], [4.45, 8.801, 17.416], [5.023, 6.736, 11.872], [3.48, 4.85, 21.482], [9.394, 5.396, 17.396], [8.729, 4.855, 21.481], [2.226, 8.348, 23.067], [-0.518, 7.88, 17.873], [-0.683, 9.701, 19.848], [8.733, 8.347, 21.483], [1.241, 5.533, 18.284], [2.222, 1.348, 23.064], [6.001, 1.35, 21.679], [9.026, 4.904, 19.406], [-0.36, 10.098, 21.962], [4.89, 6.599, 21.966], [2.755, 4.806, 19.32], [8.539, 8.078, 19.396], [8.726, 1.354, 21.48], [0.755, 4.85, 21.678], [8.766, 10.102, 23.43], [8.764, 3.102, 23.432], [4.577, 6.525, 19.756], [8.768, 6.599, 23.438], [9.782, 7.929, 13.343], [6.407, 5.261, 16.996], [0.804, 9.491, 18.526], [5.92, 4.877, 18.97], [6.005, 4.851, 21.676], [4.084, 4.772, 17.884], [-0.55, 3.177, 19.85], [0.706, 6.794, 15.906], [3.476, 1.349, 21.482], [6.327, 6.599, 23.495], [3.517, 10.1, 23.44], [1.075, 9.66, 16.536], [0.483, 8.505, 14.892], [7.472, 1.35, 23.064], [1.97, 7.912, 18.979], [3.517, 6.597, 23.435], [7.476, 8.348, 23.066], [0.76, 8.349, 21.676], [2.222, 4.847, 23.066], [6.324, 3.101, 23.493], [6.007, 8.348, 21.678], [4.886, 3.1, 21.966], [6.326, 10.098, 23.493], [-0.287, 0.935, 16.022], [1.008, 10.503, 14.331], [4.888, 10.098, 21.967], [-0.108, 0.835, 18.026], [7.419, 0.528, 18.964], [-0.363, 3.1, 21.963], [7.555, 3.594, 18.796], [7.474, 4.85, 23.066], [0.751, 1.349, 21.675], [6.345, 5.622, 13.332], [-0.361, 6.6, 21.966], [4.892, 10.117, 19.82], [3.758, 8.422, 19.315], [3.482, 8.355, 21.485], [3.514, 3.099, 23.434], [2.866, 6.073, 13.321], [1.695, 2.263, 13.267], [7.095, 7.969, 14.704], [-0.081, 0.438, 12.019], [6.446, 3.974, 14.547], [5.902, 7.394, 16.403], [3.131, 0.267, 16.221], [4.809, 6.081, 14.61], [6.787, 8.171, 10.763], [4.672, 1.3, 17.654], [8.14, 4.164, 15.946], [7.401, 6.2, 19.485], [2.536, 4.38, 14.844], [8.745, 2.18, 16.769], [9.703, 1.855, 14.075], [7.369, 10.242, 13.267], [4.617, 4.032, 15.799], [8.392, 1.364, 12.226], [1.05, 8.767, 11.486]]}, "run_times": ["melt and quench of 2 cells with the learned potential PET-MAD, 64 runs (163 atoms): 2,271 to 5,568 s each on 4 vCPUs (AMD EPYC, Intel Xeon).", "r²SCAN relaxation in VASP, 127 runs (163 atoms): 936 to 10,244 s each on 16 vCPUs (AMD EPYC, Intel Xeon).", "HSE06 single point in VASP, 4 runs (163 atoms): 1,462 to 2,427 s each on 16 vCPUs (AMD EPYC, Intel Xeon)."]}